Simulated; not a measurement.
{"formula": "In2P2O7", "space_group": "P2_1/c", "property": "relaxed structure and formation energy", "method": {"name": "r²SCAN", "program": "dft", "known_error": "On oxides and halides in our tests, it missed measured formation enthalpies by 0.07 eV per atom and volumes by 1% on average. Its competing phases and elements may have used any of our builds. Put on one zero, their energies agreed within 0.13 meV per atom in nine of ten, but about one magnetic run in fifty ended in another state."}, "notes": ["A learned potential took the relaxation's first steps, and DFT finished it. No distortion of lower symmetry was looked for, except any that an order of spins or orbitals brings, so the crystal may be unstable against one.", "The hull is built from a list of measured and predicted phases of these elements, in the same method. Most of those were relaxed by a learned potential and then loosely by DFT, which in a few left the potential's cell as it was.", "A label such as In1 counts that element's sites, in the structure's order.", "Our list of phases has no other structure of this formula, so none was compared.", "The gap in r²SCAN is typically 20 to 30% too narrow, by our tests."], "values": {"formation_energy_eV_per_atom": -2.128, "energy_above_hull_meV_per_atom": 40, "cohesive_energy_eV_per_atom": 4.99, "band_gap_eV": 4.16, "gap_is_direct": false, "least_direct_gap_eV": 4.18, "density_g_per_cm3": 4.15, "volume_Å3_per_atom": 14.68, "magnetic_order": "none", "dimensions_of_bonding": 3, "is_polar": false, "nearest_neighbours_Å": {"P–O": 1.49, "In–O": 2.11}, "neighbours": {"In1": "8 O at 2.72 to 3.26 Å [2 more O at 3.41 to 3.44 Å]", "In2": "6 O (2 at 2.11, 2 at 2.14 and 2 at 2.17 Å) [InO₆ octahedron, angles 83 to 100°]", "P1 and P2": "4 O at 1.49 to 1.62 Å", "O1": "1 P at 1.53 Å and 3 In (1 at 2.17, 1 at 2.72 and 1 at 3.11 Å)", "O2": "1 P at 1.53 Å and 3 In (1 at 2.17, 1 at 2.84 and 1 at 2.88 Å)", "O3, O4, O6 and O7": "1 P at 1.49 to 1.52 Å and 2 In (1 at 2.11 to 2.14 and 1 at 2.92 to 3.26 Å)", "O5": "2 P at 1.61 and 1.62 Å (126° apart)"}, "shortest_distances_of_other_pairs_Å": {"In–P": 3.27, "In–In": 3.86}, "lowest_mixture_of_other_formulas": [{"formula": "InPO4", "space_group": "Cmcm", "share_of_atoms": 0.955, "formation_energy_eV_per_atom": -2.253, "structure_is_from": "the Materials Project"}, {"formula": "InP", "space_group": "F-43m", "share_of_atoms": 0.045, "formation_energy_eV_per_atom": -0.378, "structure_is_from": "the Materials Project"}], "energy_above_that_mixture_meV_per_atom": 40}, "measured": ["Measured at an unlisted temperature: a = 7.550 Å, b = 10.412 Å, c = 8.461 Å and β = 105.82° (Thauern and Glaum, Zeitschrift für anorganische und allgemeine Chemie 629, 479, 2003; COD 1535390). The relaxed volume is 0.9% larger. In the measured cell, the relaxed fractional coordinates put every atom within 0.13 Å of its measured place.", "Measured: volume 14.54 Å³/atom (diffraction)."], "structure": {"cell": {"a": 7.539, "b": 10.484, "c": 8.503, "beta": 106.08}, "sites": [["In", "4e", 0.1678, 0.1802, 0.0634], ["In", "4e", 0.2385, 0.5996, 0.2594], ["P", "4e", 0.1324, 0.5973, 0.8265], ["P", "4e", 0.4378, 0.6372, 0.6902], ["O", "4e", 0.0113, 0.0055, 0.221], ["O", "4e", 0.0743, 0.729, 0.7517], ["O", "4e", 0.1357, 0.5911, 0.0028], ["O", "4e", 0.3144, 0.6069, 0.5213], ["O", "4e", 0.3387, 0.5704, 0.8158], ["O", "4e", 0.3711, 0.0788, 0.77], ["O", "4e", 0.4553, 0.7211, 0.2322]], "relaxed_in": "r²SCAN", "before_relaxation": {"source": "a measured one from the Crystallography Open Database", "space_group": "P2_1/c", "cell": {"a": 7.55, "b": 10.412, "c": 8.461, "beta": 105.82}, "sites": [["In", "4e", 0.1769, 0.1848, 0.0547], ["In", "4e", 0.2377, 0.6002, 0.2585], ["P", "4e", 0.1336, 0.595, 0.8265], ["P", "4e", 0.4375, 0.6357, 0.6886], ["O", "4e", 0.0089, 0.0059, 0.2214], ["O", "4e", 0.077, 0.7277, 0.7537], ["O", "4e", 0.14, 0.588, 0.0034], ["O", "4e", 0.3174, 0.6062, 0.5191], ["O", "4e", 0.3371, 0.5665, 0.8116], ["O", "4e", 0.3719, 0.0781, 0.7718], ["O", "4e", 0.4532, 0.7222, 0.2321]]}}, "notes_on_the_results": {"notes": ["Through its 8 O, In1 shares edges with 4 In and 3 P, and corners with 4 In and 2 P. Through its 6 O, In2 shares edges with 3 In, and corners with 2 In (In–O–In 120 to 122°) and 6 P. Through its 4 O, P1 shares edges with 2 In, and corners with 4 In and 1 P (P–O–P 126°). Through its 4 O, P2 shares an edge with 1 In, and corners with 4 In and 1 P (P–O–P 126°).", "The formation energy is relative to tetragonal In, black P (measured enthalpies usually start from red P or else from white P, which lies higher) and O₂ molecules.", "The relaxed crystal is itself among the listed phases, one from the Materials Project, and the Materials Project or the COD lists a sample in its space group.", "No moments survive from a start with parallel spins.", "The band gap is indirect, from the zone-boundary point k = (0.5, 0, 0) to a point near k = (0.5, 0.29, 0). At their nearest, the two edges' k-points lie 0.17 Å⁻¹ apart. The least direct gap lies at a point near k = (0.5, 0.22, 0). Here k is in the reciprocal axes of the conventional cell."]}, "run_times": {"relaxation_and_ground_state": ["The learned potential PET-MAD, first guess at the structure, which DFT may not use (44 atoms): 17 s on 4 vCPUs (AMD EPYC).", "r²SCAN single point (44 atoms, 20 k-points, spin-polarised): 9 s on 16 vCPUs (AMD EPYC).", "r²SCAN relaxation, 2 runs (44 atoms): 18 s (60 k-points, 2 steps) and 26 s (20 k-points, 8 steps) on 16 vCPUs (AMD EPYC).", "r²SCAN single point with band energies, 3 runs (44 atoms, 20 k-points): from 11 s (bands at 19 k-points) to 30 s (bands at 70 k-points) on 16 vCPUs (AMD EPYC), summing to 61 s.", "Together these used 32 vCPU-minutes."]}}